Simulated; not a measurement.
{"formula": "LaYCu2", "space_group": "Amm2", "property": "relaxed structure and formation energy", "method": {"name": "r²SCAN", "program": "dft", "known_error": "On alloys and other crystals with few anions or none in our tests, it missed measured formation enthalpies by 0.05 eV per atom and volumes by 1.5% on average. Its competing phases and elements may have used any of our builds. Put on one zero, their energies agreed within 0.13 meV per atom in nine of ten, but about one magnetic run in fifty ended in another state."}, "notes": ["A learned potential took the relaxation's first steps, and DFT finished it. No distortion of lower symmetry was looked for, except any that an order of spins or orbitals brings, so the crystal may be unstable against one.", "The hull is built from a list of measured and predicted phases of these elements, in the same method. Most of those were relaxed by a learned potential and then loosely by DFT, which in a few left the potential's cell as it was.", "In our tests the cohesive energies of 22 transition metals missed by 0.4 eV per atom on average, and a compound carries its elements' errors in proportion.", "The states at the Fermi level are averaged over about 0.1 eV.", "A label such as Cu1 counts that element's sites, in the structure's order.", "The formation energy is relative to double hcp La, hcp Y (ferromagnetic in r²SCAN, unlike the real metal; the moments lower that metal by about 40 meV per Y atom) and fcc Cu."], "caution": "Some of these results are doubtful; see the notes after them.", "structure": {"cell": {"a": 4.552, "b": 3.885, "c": 10.526}, "sites": [["La", "2a", 0, 0, 0], ["Y", "2b", 0.5, 0, 0.2786], ["Cu", "2a", 0, 0, 0.7117], ["Cu", "2b", 0.5, 0, 0.5777]], "relaxed_in": "r²SCAN", "before_relaxation": {"source": "a calculated one from the Alexandria database", "space_group": "Amm2", "cell": {"a": 4.541, "b": 3.892, "c": 10.639}, "sites": [["La", "2a", 0, 0, 0], ["Y", "2b", 0.5, 0, 0.2815], ["Cu", "2a", 0, 0, 0.7136], ["Cu", "2b", 0.5, 0, 0.5779]]}}, "values": {"formation_energy_eV_per_atom": -0.17, "energy_above_hull_meV_per_atom": 32, "cohesive_energy_eV_per_atom": 4.13, "band_gap_eV": 0.0, "states_at_fermi_level_per_eV_per_atom": 0.77, "unenhanced_sommerfeld_coefficient_mJ_per_K2_per_mol_of_atoms": 1.82, "density_g_per_cm3": 6.33, "volume_Å3_per_atom": 23.27, "magnetic_order": "none", "dimensions_of_bonding": 3, "is_polar": true, "nearest_neighbours_Å": {"Cu–Cu": 2.68, "Y–Cu": 2.87, "La–Cu": 2.96}, "neighbours": {"La": "7 Cu (2 at 2.96, 1 at 3.04 and 4 at 3.10 Å), 6 Y (2 at 3.71 and 4 at 3.79 Å) and 2 La at 3.89 Å", "Y": "7 Cu (2 at 2.87, 4 at 3.07 and 1 at 3.15 Å) and 6 La (2 at 3.71 and 4 at 3.79 Å)", "Cu1": "2 Cu at 2.68 Å (116° apart), 3 La (2 at 2.96 and 1 at 3.04 Å) and 4 Y at 3.07 Å", "Cu2": "2 Cu at 2.68 Å, 3 Y (2 at 2.87 and 1 at 3.15 Å) and 4 La at 3.10 Å"}, "shortest_distances_of_other_pairs_Å": {"Y–Y": 3.89}, "lowest_mixture_of_other_formulas": [{"formula": "LaCu", "space_group": "Pnma", "share_of_atoms": 0.5, "formation_energy_eV_per_atom": -0.162, "structure_is_from": "the Materials Project"}, {"formula": "YCu", "space_group": "Pnma", "share_of_atoms": 0.5, "formation_energy_eV_per_atom": -0.242, "structure_is_from": "the Materials Project"}], "energy_above_that_mixture_meV_per_atom": 32}, "notes_on_the_results": {"notes": ["Learned potentials relaxed some other structures of this formula and put them higher, and DFT didn't calculate them, so one may still be lower. The nearest is in space group Fm-3m, and is estimated to lie about 40 meV per atom higher.", "The relaxed crystal is itself among the listed phases, one from Alexandria.", "No lower state came from starting with parallel spins."]}, "run_times": {"relaxation_and_ground_state": ["The learned potential PET-MAD, first guess at the structure, which DFT may not use (4 atoms): 14 s on 4 vCPUs (AMD EPYC).", "r²SCAN single point, 4 runs (4 atoms): from 9 s (420 k-points, light settings) to 21 s (120 k-points, spin-polarised) on 4 vCPUs (AMD EPYC), summing to 65 s.", "r²SCAN relaxation (4 atoms, 420 k-points, 7 steps): 27 s on 4 vCPUs (AMD EPYC).", "r²SCAN relaxation (4 atoms, 2,352 k-points, 7 steps): 36 s on 16 vCPUs (AMD EPYC).", "r²SCAN single point with band energies (4 atoms, 480 k-points, bands at 418 k-points): 28 s on 4 vCPUs (AMD EPYC).", "Together these used 19 vCPU-minutes."]}}